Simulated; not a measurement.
{"step": "a step that breaks H271–H272 and forms O122–H272 and Al183–H271, which the search gave in place of Ga–O + H₂ → Ga–H + H–O", "site": "one of the stack's own Ga–O bonds", "place": "1.3 Å into the amorphous Al₂O₃ from interface 1, amorphous InGa₃Zn₂O₈ under amorphous Al₂O₃", "stack": "amorphous Al₂O₃ on amorphous InGa₃Zn₂O₈", "model": "The clean cell has 270 atoms and is 11.0 × 11.0 Å in the plane. It repeats 14 Å of amorphous InGa₃Zn₂O₈ and 11 Å of amorphous Al₂O₃, with no vacuum. The periodic stack has 14 Å of amorphous InGa₃Zn₂O₈ and 11 Å of amorphous Al₂O₃, with two abrupt interfaces and no hydrogen. Both glasses were melted and quenched together, with walls to keep their cations from mixing, on the learned potential NEP89, and then annealed on the learned potential PET-MAD, while a restraint kept the layers from polarising along the normal. This one was chosen from 8 that r²SCAN relaxed, by their energies, gaps, built-in fields and odd coordinations. It was quenched as InGaZnO₄, and Ga then replaced half of the In, evenly in depth and on the sites with fewer neighbours. r²SCAN aged it by keeping whichever of 1022 local disturbances lowered it, and relaxed its atoms and its period at a fixed area. The glass rearranged on that replacement, with atoms moving by up to 2.2 Å, so a site may have other neighbours than in the InGaZnO₄ stack. It is one model of many possible local structures.", "method": "Plane-wave PAW DFT in our DFT code, with waves that fade out about a cutoff of 510 eV and end at 561, the one k-point (¼, ¼, ¼) and 0.01 eV of Gaussian smearing. A model of springs sketched routes for this step, with its possible partners and the sides from which they meet. A learned potential followed those, and proposed 2 routes. The meta-GGA r²SCAN took a single point at each one's top, and relaxed the ends of each, with all atoms free in a fixed lattice. It ran a climbing-image nudged elastic band of five inner images on 2 of them, and the one with about the lowest top is given, with a preference for the named bonds and for low ends. The screened hybrid HSE06 then relaxed that route's ends and band again. The values in the double range-separated hybrid HISS are single points on HSE06's structures. The values in r²SCAN+rVV10 and the GGA RPBE are single points on r²SCAN's structures. The periodic images of each stage's fitted dipole are removed by this study's own model of layered dielectrics. Every functional's start, top and end were solved with a search for lower electronic states. This is one step at one site of one model, and another mechanism can be lower. The energies have no vibrations, tunnelling or temperature.", "known_errors": "Against 10 measured activation energies of H₂'s reaction with dangling bonds and of the H's loss, with zero-point terms, HSE06 was 0.35 eV off on average (16% of their size). That missed our marks, but beat predicting no change between like cases. The others' mean misses were: HISS 0.36 eV (17%), r²SCAN 0.39 eV (18%). At the Si and Ge of a channel, its barriers counted from H₂ in the gas were on average 0.33 eV too low (21%), and its energies to free an H atom 0.48 eV too high (18%). Some of the measured barriers count from H₂ dissolved in the oxide, which could move that first error by 0.1 eV (6%) either way. Those are all in Si, SiGe, SiC or SiO₂, and no other material's, passivant's or step's energy was checked. In 162 cases drawn at random, a wider search from another seed found a top over 0.1 eV lower in r²SCAN for 11, by up to 1.05 eV (65% of its barrier). In 124 cases, VASP's r²SCAN barrier on the same structures differed by 0.01 eV on average (0.9%).", "notes": ["The path was begun for the named step, so a more direct one between these ends can be much lower.", "In HSE06 and r²SCAN no part of the molecule ends on the bond's own Ga25.", "In HSE06 and r²SCAN the top still has the end's bonds unstretched. They change between other images, where a top of their own wasn't climbed, and could be higher."], "conventions": "The reaction energy is the end's less the start's. Each is this route's own local minimum, with the reactants or the products side by side, and their lowest form can lie well under it. Atoms keep their numbers in the clean stack, but for added ones and the site's own H, which follow those, and z runs across the layers. Each near atom is given in one periodic image, so a bond may cross the cell's edge. An IAO charge is an atom's charge in our DFT code's intrinsic atomic orbitals.", "bonds_in_HSE06": {"broken": ["H271–H272"], "formed": ["O122–H272", "Al183–H271"]}, "barrier_eV": {"HSE06": 1.41, "HISS": 1.47, "r²SCAN": 1.51, "r²SCAN+rVV10": 1.5, "RPBE": 1.41}, "reverse_barrier_eV": {"HSE06": 0.51, "HISS": 0.49, "r²SCAN": 0.57, "r²SCAN+rVV10": 0.58, "RPBE": 0.59}, "reaction_energy_eV": {"HSE06": 0.9, "HISS": 0.98, "r²SCAN": 0.94, "r²SCAN+rVV10": 0.92, "RPBE": 0.83}, "eV over the neutral site alone and H₂ in the gas": {"start": {"HSE06": 1.03, "HISS": 0.95, "r²SCAN": 1.0, "r²SCAN+rVV10": 0.9, "RPBE": 1.55}, "top": {"HSE06": 2.44, "HISS": 2.42, "r²SCAN": 2.51, "r²SCAN+rVV10": 2.4, "RPBE": 2.97}, "end": {"HSE06": 1.93, "HISS": 1.93, "r²SCAN": 1.94, "r²SCAN+rVV10": 1.82, "RPBE": 2.38}}, "agreement_of_the_functionals": {"spread_of_the_barrier": "0.10 eV, or 7% of HSE06's barrier", "all_give_the_reaction_energy_one_sign": true}, "paths": {"HSE06": {"distance_along_it_angstrom": [0.0, 1.05, 2.17, 3.27, 4.37, 5.61, 6.81], "uncorrected_energy_eV": [0.0, 0.12, 0.61, 0.87, 1.41, 0.99, 0.9], "lengths_angstrom": {"Ga25–O122": [2.0, 2.06, 2.42, 2.57, 2.95, 2.51, 2.21], "Ga25–H271": [3.27, 3.17, 3.02, 3.06, 3.05, 3.05, 3.02], "O122–H272": [1.78, 1.74, 1.04, 0.97, 0.96, 0.97, 0.97], "Al183–H271": [2.75, 2.65, 2.44, 1.92, 1.91, 1.9, 1.91], "H271–H272": [0.76, 0.76, 1.17, 1.8, 2.46, 3.0, 3.06]}}, "r²SCAN": {"distance_along_it_angstrom": [0.0, 1.17, 2.17, 3.31, 4.48, 5.87, 7.03], "uncorrected_energy_eV": [0.0, 0.15, 0.66, 0.97, 1.51, 1.02, 0.94], "lengths_angstrom": {"Ga25–O122": [2.0, 2.06, 2.35, 2.51, 2.94, 2.41, 2.18], "Ga25–H271": [3.27, 3.16, 3.02, 3.05, 3.05, 3.03, 3.0], "O122–H272": [1.79, 1.75, 1.11, 0.98, 0.96, 0.97, 0.98], "Al183–H271": [2.75, 2.64, 2.42, 1.91, 1.88, 1.87, 1.89], "H271–H272": [0.76, 0.76, 1.07, 1.8, 2.47, 3.03, 3.06]}}}, "hydrogen's_vibrations_in_r²SCAN": {"moving_atoms_with_all_others_held": ["H271", "H272"], "harmonic_modes_per_cm": {"start": [404, 576, 729, 1157, 1430, 4013], "top": ["620i", 715, 1083, 1141, 1697, 3699], "end": [745, 862, 1000, 1141, 1564, 3462], "H₂ in the gas": [4437]}, "zero_point_energy_to_add_eV": {"barrier": {"H": 0.002, "D": 0.001}, "top_over_H₂_in_the_gas": {"H": 0.24, "D": 0.17}, "reverse_barrier": {"H": -0.027, "D": -0.019}, "reaction_energy": {"H": 0.029, "D": 0.02}}}, "rates": {"about": "Estimates as (kT/h) exp(−barrier/kT), with any zero-point term above, and with no entropy or tunnelling. They are for atoms that already lie as at that end, so the supply of a reactant isn't in them. A barrier under 0.15 eV has none, nor has a path with no top between its ends, or an end that is held or that lies over a dip. The isotope ratio is from the harmonic partition functions of the modes above. An error of 0.1 eV is a factor of 18 at 125 °C, and of 6 at 400 °C.", "forward at 125 °C": {"log10_per_second": {"HSE06": -5.0, "HISS": -5.7, "r²SCAN": -6.2, "r²SCAN+rVV10": -6.1, "RPBE": -5.0}, "spread_in_decades": 1.2, "rate_over_that_with_D_for_every_moving_H": 1.3}, "forward at 400 °C": {"log10_per_second": {"HSE06": 2.6, "HISS": 2.1, "r²SCAN": 1.8, "r²SCAN+rVV10": 1.9, "RPBE": 2.6}, "spread_in_decades": 0.8, "rate_over_that_with_D_for_every_moving_H": 1.4}, "reverse at 125 °C": {"log10_per_second": {"HSE06": 6.8, "HISS": 7.1, "r²SCAN": 6.0, "r²SCAN+rVV10": 5.9, "RPBE": 5.8}, "spread_in_decades": 1.3, "rate_over_that_with_D_for_every_moving_H": 1.4}, "reverse at 400 °C": {"log10_per_second": {"HSE06": 9.5, "HISS": 9.7, "r²SCAN": 9.1, "r²SCAN+rVV10": 9.0, "RPBE": 8.9}, "spread_in_decades": 0.8, "rate_over_that_with_D_for_every_moving_H": 1.3}}, "electrons_in_HSE06": {"gap of amorphous InGa₃Zn₂O₈, eV": 2.86, "start": {"iao_charges": {"H271": 0.05, "H272": 0.07, "Ga25": 1.15, "O122": -0.87}}, "top": {"iao_charges": {"H271": -0.28, "H272": 0.37, "Ga25": 1.11, "O122": -0.77}, "localised orbitals over the valence edge of amorphous InGa₃Zn₂O₈": [{"eV": 0.46, "spin": "both", "filling": 1.0, "largest_shares": {"H271": 0.41, "O220": 0.13, "O122": 0.07, "O213": 0.07}}]}, "end": {"iao_charges": {"H271": -0.29, "H272": 0.4, "Ga25": 1.14, "O122": -0.73}, "localised orbitals over the valence edge of amorphous InGa₃Zn₂O₈": [{"eV": 0.19, "spin": "both", "filling": 1.0, "largest_shares": {"H271": 0.31, "O220": 0.08, "O236": 0.07, "O213": 0.06}}]}}, "ends_in_HSE06": {"start": [{"atom": "H271", "bonds_angstrom": {"H272": 0.764, "Al146": 1.801}, "bond_angles_degrees": [79.9]}, {"atom": "H272", "bonds_angstrom": {"H271": 0.764}}, {"atom": "Ga25", "bonds_angstrom": {"O117": 1.945, "O229": 1.959, "O225": 1.983, "O122": 2.003, "O106": 2.031}}, {"atom": "O122", "bonds_angstrom": {"Al178": 1.782, "Al183": 1.804, "Ga25": 2.003}, "bond_angles_degrees": [116.4, 118.1, 121.2]}], "end": [{"atom": "H271", "bonds_angstrom": {"Al146": 1.717, "Al183": 1.914}, "bond_angles_degrees": [164.0]}, {"atom": "H272", "bonds_angstrom": {"O122": 0.971}}, {"atom": "Ga25", "bonds_angstrom": {"O117": 1.891, "O225": 1.898, "O229": 1.92, "O106": 2.084, "O122": 2.207}}, {"atom": "O122", "bonds_angstrom": {"H272": 0.971, "Al178": 1.851, "Al183": 1.919, "Ga25": 2.207}, "bond_angles_degrees": [90.8, 92.0, 103.5, 109.2, 120.9, 126.8]}]}, "near_atoms_in_HSE06_angstrom": {"start": {"H272": [1.22, -1.23, 1.6], "O122": [0.1, -0.04, 0.87], "O106": [0.12, 1.61, -1.4], "Ga25": [1.52, 0.47, -0.45], "O225": [1.79, -1.48, -0.68], "Al178": [-1.48, -0.67, 0.34], "H271": [1.69, -1.53, 2.12], "Al183": [0.16, 0.73, 2.5], "Ga11": [-1.73, 1.35, -1.57], "O101": [-2.43, 0.84, 0.13], "O264": [-1.39, -1.5, -1.18], "O205": [0.28, 2.38, 1.99], "Al146": [2.07, -2.57, 0.7], "O229": [2.63, 1.39, 0.87], "O262": [-2.13, -1.74, 1.56], "O115": [0.41, -3.37, 1.04], "O199": [-1.26, 0.1, 3.36], "O117": [2.39, 0.57, -2.19], "O134": [1.64, 3.54, -0.4], "O220": [1.55, 0.32, 3.54], "Al164": [-3.1, 2.18, 1.22], "O133": [3.76, -1.94, 1.11], "O213": [2.53, -2.39, 3.52], "Al167": [1.68, -1.21, 4.51], "Al186": [4.27, -1.94, 2.89]}, "top, those over 0.1 Å from the start": {"H272": [0.0, 0.0, 0.0], "O122": [-0.5, -0.15, 0.8], "O106": [0.26, 1.37, -1.45], "Ga25": [1.93, 0.57, -0.72], "O225": [1.67, -1.32, -0.65], "Al178": [-2.09, -0.74, 0.31], "H271": [1.32, -0.98, 1.83], "Al183": [0.2, 0.45, 2.43], "Ga11": [-1.63, 1.34, -1.59], "O101": [-2.72, 0.89, -0.04], "O264": [-2.08, -1.57, -1.24], "O205": [0.32, 2.17, 1.93], "Al146": [1.88, -2.27, 0.94], "O262": [-2.33, -1.75, 1.68], "O115": [0.28, -3.21, 1.08], "O117": [2.7, 0.56, -2.39], "O134": [1.62, 3.43, -0.43], "O220": [1.51, 0.38, 3.69], "O133": [3.71, -1.83, 1.1], "O213": [2.45, -2.43, 3.45], "Al186": [4.17, -1.93, 2.88]}, "end, those over 0.1 Å from the start": {"H272": [-0.41, 1.14, 0.56], "O122": [-0.17, 0.21, 0.67], "Ga25": [1.63, 0.49, -0.57], "O225": [1.67, -1.41, -0.62], "Al178": [-1.71, -0.7, 0.21], "H271": [1.13, -1.12, 1.92], "Al183": [0.29, 0.49, 2.52], "Ga11": [-1.74, 1.42, -1.68], "O101": [-2.56, 0.87, -0.01], "O264": [-1.57, -1.53, -1.28], "O205": [0.3, 2.23, 2.01], "Al146": [1.88, -2.34, 0.98], "O115": [0.27, -3.31, 1.06], "O117": [2.44, 0.58, -2.28], "O220": [1.59, 0.37, 3.71], "O133": [3.7, -1.82, 1.12]}}, "other_routes_in_r²SCAN": ["Its top lies 0.17 eV under the given one's, and in it O106–H271 also breaks and H271–H272 doesn't change as named."], "run_times": ["r²SCAN relaxation in our DFT code (270 atoms): 85 s on 16 vCPUs (AMD EPYC).", "r²SCAN single point with a search for lower states in our DFT code, 4 runs (270 to 272 atoms): 137 to 182 s each on 16 vCPUs (AMD EPYC).", "sketches of the reaction's routes from a model of springs: 5 s on 2 vCPUs (AMD EPYC).", "searches for saddles and their ends with a learned potential, and not DFT (272 atoms): 31 s on one shared H100.", "r²SCAN single point in our DFT code, 2 runs (272 atoms): 57 to 61 s each on 16 vCPUs (AMD EPYC).", "r²SCAN relaxation of a reaction's end in our DFT code, 4 runs (272 atoms): 129 to 217 s each on 16 vCPUs (AMD EPYC).", "r²SCAN elastic band in our DFT code, 2 runs (272 atoms): 891 to 1,042 s each on 16 vCPUs (AMD EPYC).", "HSE06 relaxation in our DFT code (270 atoms): 25 s on one H200.", "HSE06 single point with a search for lower states in our DFT code (270 atoms): 588 s on 32 vCPUs (AMD EPYC).", "HSE06 relaxation of a reaction's end in our DFT code, 2 runs (272 atoms): 17 to 22 s each on one H200.", "HSE06 elastic band in our DFT code (272 atoms): 92 s on one H200.", "HSE06 single point with a search for lower states in our DFT code, 3 runs (272 atoms): 35 to 41 s each on one H200.", "HISS single point with a search for lower states in our DFT code, 2 runs (272 atoms): 59 to 67 s each on one H200.", "HISS single point with a search for lower states in our DFT code (270 atoms): 559 s on 32 vCPUs (AMD EPYC).", "HISS single point with a search for lower states in our DFT code (272 atoms): 60 s on one H100.", "RPBE single point with a search for lower states in our DFT code, 4 runs (270 to 272 atoms): 113 to 138 s each on 16 vCPUs (AMD EPYC).", "r²SCAN+rVV10 single point with a search for lower states in our DFT code, 4 runs (270 to 272 atoms): 152 to 204 s each on 16 vCPUs (AMD EPYC).", "r²SCAN displacements of hydrogen in our DFT code, 3 runs (272 atoms): 309 to 543 s each on 16 vCPUs (AMD EPYC)."]}